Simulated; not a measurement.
{"formula": "Ba2MgAlSi2", "space_group": "Ibam", "property": "a calculation that gave no result", "of": {"calculation": "magnetocrystalline anisotropy", "settings": {"functional": "r2SCAN", "self-consistent": false}}, "method": {"name": "magnetocrystalline anisotropy, for the crystal as relaxed in r²SCAN", "program": "dft"}, "caution": "The crystal's structure or ground state is in some doubt; see the notes after the results.", "structure": {"cell": {"a": 6.399, "b": 15.868, "c": 6.393}, "sites": [["Ba", "8j", 0.2501, 0.1694, 0], ["Mg", "4a", 0, 0, 0.25], ["Al", "4b", 0.5, 0, 0.25], ["Si", "8j", 0.2342, 0.4071, 0]], "relaxed_in": "r²SCAN", "starting_structure": "a calculated one from the Alexandria database"}, "ground_state": {"method": "r²SCAN", "program": "dft", "energy_above_hull_meV_per_atom": 63, "magnetic_order": "ferromagnetic", "kind_of_order_is_decided_in_this_method": false}, "notes_on_the_results": {"notes": ["The anisotropy is not settled, since the spins' response to spin–orbit coupling could not be solved.", "The remaining notes are on the crystal's structure and ground state.", "The magnetic order is undecided, since the lowest states are too close to rank with confidence. DFT often gives a metal weak moments that the real one lacks, so this one's may not be real."]}, "run_times": {"this_calculation": ["r²SCAN single point with force-theorem magnetic anisotropy, stopped by an error (12 atoms, 128 k-points, spin-polarised): 43 s on 16 vCPUs (AMD EPYC)."]}}